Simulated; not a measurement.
{"formula": "Ni2Te3O8", "space_group": "C2/c", "property": "surface energy and band edges", "of": {"face": "(1 1 0)", "termination": "O, with Ni at 0.63 Å beneath it as cut"}, "method": {"name": "r²SCAN+U (U = 2.4 eV on Ni) on a slab, with HSE06 for the band edges that are marked so", "program": "dft", "known_error": "Magnets with a gap are untested, and on ten faces of other crystals ionisation energies were on average 0.8 eV too low in r²SCAN and 0.4 eV off in HSE06, and up to 1.7 and 1.1 too low. No slab in those tests had a U."}, "notes": ["The slab was started in the crystal's magnetic order, and no other was tried at the face.", "The band edges are the crystal's own, and leave out the face's states in the gap.", "The moments are sizes, for each element's outermost atoms, however deep those lie. Each is within a sphere whose radius is about 0.4 of its atom's shortest bond, so a change in that bond at the face changes the value by that alone.", "The cut isn't flat, but goes round some atoms.", "The cut breaks 7.8 Ni–O (2.05 to 2.19 Å) and 2.6 Te–O (2.32 Å) bonds per nm², for the two new faces together.", "With a U, the d or f electrons at a face may have several states, and no other was sought.", "The slab is bare and stoichiometric. A learned potential (PET-OMat) chose its cut and starting positions, from which r²SCAN+U relaxed it, with its middle held. A reconstruction may have been missed.", "The values leave out spin–orbit coupling.", "The remaining notes are on the crystal's structure and ground state.", "In our tests on oxides of divalent Mn or Ni, the gap in r²SCAN with a U was mostly too narrow, by up to 1.8 eV.", "r²SCAN+U can choose the wrong magnetic order, or give one to a crystal that really has none."], "values": {"surface_energy_J_per_m2": 0.44, "ionisation_energy_eV": 6.31, "electron_affinity_eV": 2.82, "ionisation_energy_hse06_eV": 6.87, "electron_affinity_hse06_eV": 2.49, "gap_at_face_eV": 3.17, "empty_surface_states_below_conduction_bottom_eV": 0.32, "tensile_surface_stress_averaged_over_directions_N_per_m": -0.1, "outer_atoms_move_out_from_slab_middle_A": {"O": 0.02}, "moment_within_spheres_of_topmost_atoms_μB": {"Ni": 1.61}, "their_moment_within_spheres_in_the_crystal_μB": {"Ni": 1.7}}, "structure": {"cell": {"a": 12.466, "b": 5.219, "c": 11.499, "beta": 98.56}, "sites": [["Ni", "8f", 0.2351, 0.1796, 0.3559], ["Te", "4e", 0, 0.8221, 0.25], ["Te", "8f", 0.1353, 0.1835, 0.0572], ["O", "8f", 0.0815, 0.0515, 0.3539], ["O", "8f", 0.113, 0.1468, 0.6322], ["O", "8f", 0.2014, 0.3447, 0.1966], ["O", "8f", 0.2343, 0.4911, 0.974]], "relaxed_in": "r²SCAN+U (U = 2.4 eV on Ni)", "starting_structure": "a calculated one from the Materials Project", "slab": {"atoms": 260, "thickness_A": 24.0, "surface_cell": {"a": 11.5, "b": 13.51, "gamma": 82.1}}}, "ground_state": {"method": "r²SCAN+U", "program": "dft", "energy_above_hull_meV_per_atom": 0, "magnetic_order": "antiferromagnetic"}, "run_times": {"this_property": ["The learned potential PET-OMat, first guess at the structure, which DFT may not use (52 atoms): 11 s on 4 vCPUs (Intel Xeon).", "The learned potential PET-OMat, screening and relaxations of candidate slabs, 6 runs: from 12 s (at most 96 atoms) to 11 min (at most 196 atoms, 11 faces) on 16 vCPUs, summing to 21 min.", "r²SCAN+U relaxation in a fixed cell, 3 runs (spin-polarised, cell with vacuum): from 3.2 min (156 atoms, 4 k-points, 6 steps) to 7.5 min (104 atoms, 8 k-points, 6 steps) on 16 vCPUs, summing to 14 min.", "r²SCAN+U relaxation in a fixed cell (260 atoms, 4 k-points, spin-polarised, cell with vacuum, 5 steps): 11 min on 32 vCPUs (Intel Xeon).", "r²SCAN+U single point, 7 runs (spin-polarised, cell with vacuum): from 14 s (52 atoms, 3 k-points) to 5.4 min (260 atoms, 4 k-points) on 16 vCPUs, summing to 17 min.", "r²SCAN+U single point, 5 runs (52 atoms, spin-polarised): from 20 s (20 k-points) to 50 s (8 k-points, cell with vacuum) on 16 vCPUs (AMD EPYC), summing to 3.0 min.", "r²SCAN+U single point with band energies, 5 runs (spin-polarised): from 19 s (52 atoms, 12 k-points, bands at 1 k-point) to 14 min (260 atoms, 4 k-points, bands at 14 k-points, cell with vacuum) on 16 vCPUs, summing to 29 min.", "HSE06 single point with band energies (52 atoms, 8 k-points, bands at 4 k-points, spin-polarised): 1.7 min on 32 vCPUs (AMD EPYC).", "HSE06 single point, 3 runs (spin-polarised, cell with vacuum): from 4.9 min (52 atoms, 6 k-points) to 10 min (156 atoms, 2 k-points) on 16 vCPUs, summing to 21 min.", "r²SCAN+U relaxation in a fixed cell, 2 runs (52 atoms, 8 k-points, spin-polarised, cell with vacuum, 6 steps): 67 to 83 s each on 16 vCPUs (AMD EPYC).", "Together these used 35 vCPU-hours.", "These runs were for 3 cuts of its faces together."]}}